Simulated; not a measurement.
{"formula": "C17H9Cl2NO3Pb", "space_group": "P-1", "property": "surface energy and band edges", "of": {"face": "(1 1 -1)", "termination": "Cl (out of C2HCl), with 2 H (out of C2OH3) at 0.57 Å, CH (out of C3NH) at 1.05 Å, CO at 1.21 Å, C2H (out of C3H) at 1.46 Å, half a plane of C at 1.62 Å, C (out of C3H) at 1.79 Å, C2N (out of C3NH) at 2.25 Å, C2OH (out of C2OH3) at 2.54 Å, Pb at 2.80 Å, Cl at 2.90 Å, C2H (out of C2HCl) at 3.28 Å and OH at 3.43 Å beneath it as cut"}, "method": {"name": "r²SCAN+rVV10 on a slab", "program": "dft"}, "notes": ["The cut isn't flat, but goes round some atoms.", "The slab is bare and stoichiometric. A learned potential (PET-OMat) chose its cut and starting positions, from which r²SCAN+rVV10 relaxed it, with its middle held.", "The values leave out spin–orbit coupling."], "caution": "Some of these results are doubtful; see the notes after them.", "structure": {"cell": {"a": 7.074, "b": 10.049, "c": 11.216, "alpha": 102.84, "beta": 102.18, "gamma": 99.56}, "sites": [["N", "2i", 0.2392, 0.3054, 0.1707], ["H", "2i", 0.036, 0.9217, 0.6254], ["H", "2i", 0.1442, 0.7814, 0.2194], ["H", "2i", 0.1736, 0.5789, 0.0543], ["H", "2i", 0.203, 0.3301, -0.009], ["H", "2i", 0.2575, 0.6203, 0.7247], ["H", "2i", 0.3249, 0.4749, 0.8657], ["H", "2i", 0.302, 0.9764, 0.6584], ["H", "2i", 0.3562, 0.1459, 0.5562], ["H", "2i", 0.3699, 0.2336, 0.7869], ["Pb", "2i", 0.3143, 0.0647, 0.1029], ["C", "2i", 0.1684, 0.7193, 0.2864], ["C", "2i", 0.1732, 0.7682, 0.4102], ["C", "2i", 0.1691, 0.8992, 0.5988], ["C", "2i", 0.188, 0.5181, 0.123], ["C", "2i", 0.1909, 0.5797, 0.2482], ["C", "2i", 0.2088, 0.3816, 0.088], ["C", "2i", 0.1998, 0.6875, 0.4985], ["C", "2i", 0.2208, 0.4981, 0.3371], ["C", "2i", 0.2282, 0.5526, 0.4677], ["C", "2i", 0.2482, 0.362, 0.2922], ["C", "2i", 0.2646, 0.4681, 0.556], ["C", "2i", 0.2762, 0.5165, 0.6854], ["C", "2i", 0.2957, 0.3322, 0.5118], ["C", "2i", 0.2973, 0.2769, 0.3806], ["C", "2i", 0.3137, 0.4323, 0.7661], ["C", "2i", 0.3321, 0.2485, 0.5951], ["C", "2i", 0.3399, 0.2971, 0.7216], ["O", "2i", 0.1518, 0.8954, 0.4688], ["O", "2i", 0.191, 0.7631, 0.6115], ["O", "2i", 0.3422, 0.1629, 0.3445], ["Cl", "2i", 0.0777, 0.0515, 0.8713], ["Cl", "2i", 0.3844, 0.7798, 0.9749]], "relaxed_in": "r²SCAN+rVV10", "starting_structure": "a measured one from the Crystallography Open Database", "slab": {"atoms": 198, "thickness_A": 15.7, "surface_cell": {"a": 11.93, "b": 13.21, "gamma": 63.6}}}, "values": {"surface_energy_J_per_m2": null, "ionisation_energy_eV": null, "electron_affinity_eV": null}, "ground_state": {"method": "r²SCAN+rVV10", "program": "dft", "energy_above_hull_meV_per_atom": 242, "magnetic_order": "none"}, "notes_on_the_results": {"notes": ["More than 3.5 Å below the face, neighbouring atoms move 0.6 Å against each other as the slab relaxes, so it may no longer be a piece of this crystal. So its figures are unreliable, and none is given as a value.", "The cut breaks 1.4 Pb–Cl (3.07 Å) bonds per nm², besides 5.7 H–Cl (2.70 to 2.78 Å) contacts, for the two new faces together.", "The remaining notes are on the crystal's structure and ground state.", "Its volume ends 5% smaller than in the measured structure from which it began. The calculation leaves out thermal and zero-point expansion.", "Spin–orbit coupling narrows the gap in r²SCAN+rVV10 little, if at all. In our tests on such compounds of Pb, Bi or Po, that gap was typically 20 to 30% narrower than HSE06's, which may itself be too wide."], "on_the_method": {"known_error": "None applies, since it gives no value."}}, "run_times": {"this_property": ["The learned potential PET-OMat, first guess at the structure, which DFT may not use (66 atoms): 60 s on 4 vCPUs (AMD EPYC).", "The learned potential PET-OMat, screening and relaxations of candidate slabs, 6 runs: from 10 s (at most 128 atoms) to 24 min (at most 200 atoms, 11 faces) on 16 vCPUs (AMD EPYC), summing to 46 min.", "r²SCAN+rVV10 relaxation in a fixed cell, 10 runs (4 k-points, cell with vacuum): from 86 s (132 atoms, 9 steps) to 5.2 min (198 atoms, 22 steps) on 16 vCPUs (AMD EPYC), summing to 26 min.", "r²SCAN+rVV10 single point, 17 runs: from 14 s (66 atoms, 16 k-points) to 61 s (198 atoms, 4 k-points, cell with vacuum) on 16 vCPUs (AMD EPYC), summing to 9.8 min.", "r²SCAN+rVV10 single point with band energies, 7 runs: from 11 s (66 atoms, 12 k-points, bands at 1 k-point) to 2.0 min (198 atoms, 4 k-points, bands at 14 k-points, cell with vacuum) on 16 vCPUs (AMD EPYC), summing to 9.3 min.", "HSE06 single point with band energies (66 atoms, 12 k-points, bands at 2 k-points): 32 s on 32 vCPUs (AMD EPYC).", "HSE06 single point, 4 runs (132 atoms, cell with vacuum): from 2.2 min (2 k-points) to 3.1 min (4 k-points) on 16 vCPUs (AMD EPYC), summing to 11 min.", "Together these used 28 vCPU-hours.", "These runs were for 5 cuts of its faces together."]}}